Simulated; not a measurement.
{"formula": "Ba2SrTeO6", "space_group": "Fm-3m", "property": "refractive index and optical absorption", "method": {"name": "r²SCAN by independent particles, moved to HSE06's gap, without excitons, local fields, phonons or spin–orbit coupling", "program": "dft", "known_error": "In our tests on 54 crystals with direct gaps over 1.2 eV, it missed the refractive index measured below the gap by 3% on average, while Abbe numbers were about a quarter too high, and absorption near the edge was often only half the measured."}, "notes": ["If p, d or f levels of Te form a band edge, spin–orbit coupling mixes them, which can brighten a weak or forbidden transition, though not one that parity forbids.", "The remaining notes are on the crystal's structure and ground state.", "The gap in r²SCAN is typically 20 to 30% too narrow, by our tests."], "caution": "The crystal's structure or ground state is in some doubt; see the notes after the results.", "values": {"refractive_index_at_long_wavelengths": 1.87, "electronic_permittivity": 3.49, "refractive_index_at_589_nm": 1.9, "abbe_number": 47, "onset_of_direct_absorption_at_1_per_μm_eV": 6.09, "onset_above_band_gap_eV": 0.78, "onset_of_direct_absorption_at_10_per_μm_eV": 6.63, "direct_absorption_at_589_nm_per_μm": 0, "efficiency_of_an_ideal_solar_cell_0.5_μm_thick_by_direct_absorption_percent": 0.0}, "structure": {"cell": {"a": 8.605}, "sites": [["Ba", "8c", 0.25, 0.25, 0.25], ["Sr", "4a", 0, 0, 0], ["Te", "4b", 0.5, 0.5, 0.5], ["O", "24e", 0.2761, 0, 0]], "relaxed_in": "r²SCAN", "starting_structure": "a calculated one from the Open Quantum Materials Database"}, "ground_state": {"method": "r²SCAN", "program": "dft", "energy_above_hull_meV_per_atom": 8, "magnetic_order": "none"}, "notes_on_the_results": {"notes": ["Every transition is moved up by 1.00 eV, which makes the least direct gap 5.31 eV, as in HSE06. That is also its band gap.", "The transition across r²SCAN's least direct gap, at Γ, is forbidden or nearly so: its Kane energy 2|p|²/m is under 0.01 eV. The first transition at that point whose mean Kane energy is 1 eV or more lies 0.78 eV higher.", "Direct absorption that is under 1 per μm, but can still matter in a thick piece, begins at the least direct gap of 5.31 eV.", "Up to 12 eV, the mean ε₂, smoothed by 0.1 eV, has peaks of 4.5 at 8.1 eV, 5.5 at 8.7 eV and 4.4 at 10.6 eV.", "The onsets share the error of HSE06's gap. In our tests on crystals other than halides to which it gave 4 to 6 eV, HSE06 missed 14 measured band gaps by 0.4 eV on average, nearly always too narrow, and 28 edges of absorption by as much, either way.", "The remaining notes are on the crystal's structure and ground state.", "The crystal lies 8 meV per atom above another structure of this formula, one from the Materials Project in space group R-3."]}, "run_times": {"this_property": ["HSE06 single point with band energies (10 atoms, 3×3×3 k-mesh, bands at 4 k-points): 9 s on 16 vCPUs (AMD EPYC).", "r²SCAN single point with independent-particle optics (10 atoms, 5×5×5 k-mesh, 90 bands, k·p interpolation between the k-points): 32 s on 4 vCPUs (AMD EPYC).", "r²SCAN single point with independent-particle optics (10 atoms, 5×5×5 k-mesh, 1 k-point for the optics, 34 empty bands): 7 s on 4 vCPUs (AMD EPYC).", "Together these used 5.0 vCPU-minutes."]}}